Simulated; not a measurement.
{"formula": "Li2PuAlH8", "space_group": "P-1", "property": "magnetic ground state among collinear orders", "method": {"name": "r²SCAN", "program": "dft", "known_error": "On compounds of Ce, Yb and the actinides in our tests, it told rightly whether a magnet has a net moment or is an antiferromagnet in 29 of 41, and gave moments to 30 of 43 that have no magnetic order."}, "notes": ["The moments are spins alone, and a site's is that within a sphere whose radius is about 0.4 of its atom's shortest bond.", "The values with spin–orbit coupling rest on a further run, with no atom moved and the spins started along c. All the others leave it out. A small change in an actinide's spin doesn't show that the coupling matters little.", "A partly filled 5f shell has several states in r²SCAN, and a calculation can end in one that is up to 0.1 eV per atom above the lowest, with another gap and another ranking of the magnetic orders. In our tests, r²SCAN's volumes for metals with moments on plutonium ran from 6% too small to 10% too large.", "The moments on plutonium are the spins alone, without the orbital moment, which opposes the spin and is usually as large or larger. The real moments on plutonium, and their order, may be quite different, and in many such metals they vanish. With five 5f electrons plutonium's real moment is about 1 μB at most, and with six it is zero, so a larger spin here doesn't mean a larger real moment.", "DFT can miss strong correlation in the 5f bands of plutonium, so the real states at the Fermi level may be quite different.", "r²SCAN can give a metal moments that are too large, or that the real one lacks, and can choose the wrong order."], "caution": "Some of these results are doubtful; see the notes after them.", "structure": {"cell": {"a": 3.608, "b": 5.612, "c": 5.939, "alpha": 77.28, "beta": 74.52, "gamma": 88.94}, "sites": [["Li", "2i", 0.4117, 0.3973, 0.2376], ["Pu", "1a", 0, 0, 0], ["Al", "1b", 0, 0, 0.5], ["H", "2i", 0.1824, 0.2228, 0.6033], ["H", "2i", 0.1218, 0.7643, 0.7194], ["H", "2i", 0.3745, 0.008, 0.2505], ["H", "2i", 0.5254, 0.2863, 0.9365]], "relaxed_in": "r²SCAN", "starting_structure": "a calculated one from the Alexandria database"}, "values": {"magnetic_order": "antiferromagnetic", "kind_of_order_is_decided_in_this_method": false, "net_moment_μB_per_formula_unit": 0.0, "site_moments_μB": {"Pu": [4.28, -4.28]}, "with_spin_orbit": {"sizes_of_spin_moments_μB": {"Pu": 4.1}}, "without_it_on_the_same_k_points": {"sizes_of_spin_moments_μB": {"Pu": 4.27}}, "list_of_orders": [{"order": "the ground state's order (spins opposed in none of the Pu–Pu pairs at 3.61 Å, none at 5.61 Å, all at 5.94 Å and none at 6.62 Å)", "energy_meV_per_magnetic_atom": -2.1}, {"order": "spins opposed in none of the Pu–Pu pairs at 3.61 Å, all at 5.61 Å, all at 5.94 Å and all at 6.62 Å", "energy_meV_per_magnetic_atom": -1.7}, {"order": "parallel spins", "energy_meV_per_magnetic_atom": 0}, {"order": "spins opposed in none of the Pu–Pu pairs at 3.61 Å, all at 5.61 Å, none at 5.94 Å and all at 6.62 Å", "energy_meV_per_magnetic_atom": 0.7}, {"order": "spins opposed in all of the Pu–Pu pairs at 3.61 Å, all at 5.61 Å, all at 5.94 Å and none at 6.62 Å", "energy_meV_per_magnetic_atom": 45}]}, "ground_state": {"method": "r²SCAN", "program": "dft", "energy_above_hull_meV_per_atom": 55}, "notes_on_the_results": {"notes": ["By their coarse meshes of k-points, the list's energies can be several meV off.", "The magnetic order is undecided, since the lowest states are too close to rank with confidence. One of them has a net moment of 5.0 μB per formula unit, and the values are for another. Spins are parallel out to 5.61 Å, and opposed in all of the Pu–Pu pairs at 5.94 Å and in all at 6.07 Å. The spins form alternating (001) layers, 5.6 Å apart.", "This is the lowest state found from ten collinear starts. The list's distances and energies, per Pu, are from rougher runs with fewer k-points, on the structure relaxed from parallel spins. With the full k-points, and relaxed only where that promised a gain, this state lies 1.8 meV per Pu below parallel spins. Relaxing this order promised next to no gain, so its structure is the one to which the parallel start relaxed. The list leaves out further states, from +23 up.", "The ground state's bands, in r²SCAN, touch or overlap only slightly, and that functional can close a real gap.", "Spin–orbit coupling takes the ground state's density of states at the Fermi level from 0.04 to 0.07 per eV per atom."]}}